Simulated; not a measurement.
{"property": "adsorption energy beyond DFT", "adsorbate": "H2S", "adsorbate_name": "hydrogen sulfide", "adsorbate_formula": "H2S", "surface": "W(110), with half a layer of O in threefold hollows (2×1)", "series": ["Adsorption of the hydrides of Si, P, S and Cl on W(110), with half a layer of O in threefold hollows (2×1), changing the element", "Adsorption of H2S and the thiols, RSH, on W(110), with half a layer of O in threefold hollows (2×1), changing the group R", "Adsorption of H2S on metals with adsorbed O, changing the metal, with its usual cover of O"], "definition": "The energy of the slab with one adsorbate, less those of the relaxed clean slab and the free adsorbate, so that a negative one means binding. It has no zero-point, thermal or spin–orbit term.", "slab": "The slab was cut from the bulk crystal, with 4 atomic layers. The lowest 2 are held at the bulk's places. Its cell has 64 W and 8 O, and one adsorbate on one side, which is 0.88 per nm².", "structures": "A value beyond DFT is from single points on r²SCAN+rVV10's lattice and structures, and not at its own minimum. The structure with the adsorbate is the lowest found in which it stays whole, from poses that learned potentials proposed. Its S is bonded to 1 W of the surface.", "methods": {"RPA": "Exact exchange and the RPA's correlation on PBEsol's orbitals, with PAW, cutoffs of 570 eV for the orbitals and 200 eV for the response, and the DFT code's own corrections for that cutoff and for the mesh. It takes the whole slab, without spin, in a cell 22 Å high, with a shifted 2×2 mesh, and the free adsorbate in a box. The slab has Fermi–Dirac smearing of 0.1 eV.", "the functionals": "Plane-wave PAW DFT, with a dipole correction and Gaussian smearing of 0.2 eV, extrapolated to none. r²SCAN+rVV10 relaxed the slabs at a cutoff of 570 eV with a Γ-centred 3×3 mesh. rev-vdW-DF2, vdW-DF2 and RPBE each relaxed the lowest structure and its references again, with no search of its own (so a looser form may be lower in it) and with the slab scaled to its own lattice, at 510 eV (570 for vdW-DF2). The free adsorbate is in a box, at Γ with 0.01 eV of smearing. The DFT code's cutoffs are the middle of a smooth edge, and its single points have its search for lower electronic states. The slab's runs have no spin."}, "known_errors": {"beyond DFT": "This sort of face and adsorbate is unchecked against measurements. Against 16 measured energies of NH₃ and small organic molecules on Cu, Ag, Au and Pt, RPA erred by 0.12 eV (18%) on average, and missed our marks for changes between like cases; r²SCAN+rVV10 erred by 0.22 eV (31%) in the same cases. In tests of convergence alone, a finer mesh or a higher response cutoff moved the RPA by 0.01 eV (1%) on average.", "the functionals": "This sort of face wasn't checked against measurements. On others r²SCAN+rVV10 mostly bound small adsorbates too strongly, with mean errors of 23% for atoms, radicals and CO on bare metals, 31% for other molecules there and 41% on bare conducting compounds. Against the RPA on its own structures, on Cu, Ru, Mo and TiN, r²SCAN+rVV10 bound molecules more strongly by 0.42 eV on average (44%, in 38 cases), and atoms and radicals by 0.45 eV (12%, in 17). rev-vdW-DF2 did so by 21% and 13%. In 70 random cases, two searches that were at least as thorough as this one differed by over 0.05 eV in five (by up to 1.2 eV, or about 50%), and in a sixth only one of them found a minimum with the molecule whole. So a lower structure is missed in a few per cent or more. In 25 cases, 1.3 to 2 times the area moved the energy by 0.02 eV on average (1%), and 0.19 at most. On ten metallic faces two more held layers moved CO's and O's energies by 0.06 eV on average (2%), and by 0.13 at most."}, "notes": ["In r²SCAN+rVV10 the search also met a lower product of a reaction, so the whole adsorbate is at best metastable."], "adsorption_energy_eV": {"RPA": -0.6, "r²SCAN+rVV10": -0.76, "rev-vdW-DF2": -0.71, "vdW-DF2": -0.41, "RPBE": -0.13}, "agreement": "All the methods agree on the sign.", "structure": {"about": "In Å, from the slab's nearest atom, with z along the outward normal.", "cell_ang": [[10.951, 0.0, 0.0], [-3.65, 10.325, 0.0], [0.0, 0.0, 25.0]], "adsorbate": ["S -2.82 1.23 1.40", "H -2.67 2.46 1.95", "H -1.57 0.88 1.76"], "nearest_atoms_of_the_slab": ["O 0.00 0.00 0.00", "W -2.38 1.72 -1.09", "O -0.78 2.67 0.00", "O -5.47 0.00 -0.02", "W -5.00 1.65 -1.18", "W -1.44 -0.83 -1.22", "O -1.82 5.17 -0.02", "W -4.07 -0.94 -1.17", "W 0.50 1.66 -1.17", "W -3.25 4.35 -1.22"]}, "run_times": ["the RPA on PBEsol's orbitals, in the DFT code, 2 runs (72 to 75 atoms): 228 s each on one H100.", "the RPA on PBEsol's orbitals, in the DFT code (3 atoms): 19 s on one H200."]}